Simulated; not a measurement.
{"formula": "Tl4Nb2O7", "space_group": "P-3m1", "property": "orbital make-up of the electronic states", "method": {"name": "r²SCAN+rVV10, with Löwdin's projections of the states", "program": "our DFT code", "known_error": "In our tests on 61 crystals, our DFT code and VASP agreed within 0.05 eV on a centre and 1 point on a share nine times in ten, but another choice of orbitals often changes a share by 10 to 60% of itself, and typically moves a centre by 0.1 eV, or by 0.3 for an early metal's d and 0.7 for a metal's p."}, "notes": ["Our DFT code projects the states on free atoms' orbitals, made orthogonal by Löwdin's method, and our own script averages over energy, so counts and shares are approximate.", "A shell's centre is the mean energy of the middle 80% of its filled states, over all its element's atoms, and its marks are the means around their 10% and 90% points. Its count includes its share of the bonds, so a formally empty shell has one too.", "What a shell has below the lowest energy that is counted, as in the 2s bands of N, O and F, is left out, so its count can be short.", "Energies are from the valence-band top, and states are counted down to −12 eV, or −17 for Tl 6s. A shell may have gaps between its marks, so its centre is a mean and needn't be a level. Weight in a distant band can pull a mark far out, and the centre too.", "The shares of the highest filled and the lowest empty state are means over any states that are degenerate with them. Those within 0.3 eV can differ, since a flatter band nearby can outweigh that state.", "The rest of the states lies in shells that aren't named, such as most elements' outer s, or in no orbital, as between the atoms. Most metals' empty p shells aren't projected on, so their neighbours' counts and shares take in part of that weight.", "These states are calculated without spin–orbit coupling, which would split Tl 6p.", "The remaining notes are on the crystal's structure and ground state.", "The gap in r²SCAN+rVV10 is typically 20 to 30% too narrow, by our tests."], "values": {"filled_shells": {"Tl 6s": {"electrons_per_atom": 1.7, "centre_eV": -3.08, "lower_mark_eV": -5.6, "upper_mark_eV": -0.6}, "Tl 6p": {"electrons_per_atom": 0.7, "centre_eV": -2.84, "lower_mark_eV": -5.2, "upper_mark_eV": -0.9}, "Nb 4d": {"electrons_per_atom": 2.7, "centre_eV": -3.83, "lower_mark_eV": -5.4, "upper_mark_eV": -2.0}, "O 2p": {"electrons_per_atom": 4.8, "centre_eV": -2.68, "lower_mark_eV": -5.0, "upper_mark_eV": -1.2}}, "shares_within_0.3_eV_of_the_valence_band_top_percent": {"O 2p": 53, "Tl 6s": 38, "Tl 6p": 5, "Nb 4d": 2, "the rest": 2}, "shares_within_0.3_eV_of_the_conduction_band_bottom_percent": {"Tl 6p": 70, "O 2p": 6, "Nb 4d": 3, "Tl 6s": 1, "the rest": 21}, "shares_of_the_highest_filled_state_percent": {"Tl 6s": 49, "O 2p": 40, "Tl 6p": 8, "Nb 4d": 1, "the rest": 2}, "shares_of_the_lowest_empty_state_percent": {"Tl 6p": 70, "O 2p": 5, "Nb 4d": 2, "the rest": 22}}, "structure": {"cell": {"a": 6.131, "c": 7.877}, "sites": [["Tl", "2d", "1/3", "2/3", 0.1034], ["Tl", "2d", "1/3", "2/3", 0.5726], ["Nb", "2c", 0, 0, 0.2443], ["O", "1a", 0, 0, 0], ["O", "6i", 0.1636, 0.8364, 0.3161]], "relaxed_in": "r²SCAN+rVV10", "starting_structure": "a calculated one, made by putting other elements into a structure from the Materials Project or the Crystallography Open Database and relaxing it with the learned potential PET-OMat"}, "ground_state": {"method": "r²SCAN+rVV10", "program": "our DFT code", "energy_above_hull_meV_per_atom": 47, "magnetic_order": "none"}, "run_times": {"this_property": ["Our DFT code, r²SCAN+rVV10 single point with density of states (13 atoms, 100 k-points, 847-point k-mesh for the density of states): 17 s on 16 vCPUs (Intel Xeon)."]}}